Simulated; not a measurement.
{"formula": "CoTi2S4", "space_group": "C2/m", "property": "vacancy", "of": {"defect": "S vacancy", "site": ["S", "4i", 0.375, 0, 0.7107], "charge": 0}, "method": {"name": "r²SCAN supercell, relaxed in a fixed cell", "program": "dft", "known_error": "In 25 pure metals the vacancy's energy was 0.3 eV from the measured one on average and up to 1.1 eV off; no alloy or metallic compound was checked, and of magnetic compounds only two oxides, whose O vacancies were 0.3 and 0.9 eV too high."}, "notes": ["It is in an antiferromagnetic supercell of 70 atoms that repeats every 10.7 Å.", "In the compound the chemical potential of S is at most its element's, and wherever it is lower, the vacancy costs less by as much.", "An element's sites are numbered in the order in which the structure lists them.", "The remaining notes are on the crystal's structure and ground state.", "Without a U, r²SCAN can turn an insulating sulfide or selenide with moments into a metal, as r²SCAN did GaV₄S₈ in our tests, though most such metals had no gap in HSE06 either.", "r²SCAN can give a metal moments that are too large, or that the real one lacks, and can choose the wrong order."], "structure": {"cell": {"a": 12.762, "b": 3.414, "c": 5.906, "beta": 117.47}, "sites": [["Co", "2a", 0, 0, 0], ["Ti", "4i", 0.254, 0, 0.2432], ["S", "4i", 0.1195, 0, 0.7908], ["S", "4i", 0.375, 0, 0.7107]], "relaxed_in": "r²SCAN", "starting_structure": "a calculated one from the Materials Project"}, "values": {"formation_energy_with_its_atom_put_in_its_element_eV": 3.27, "the_same_with_no_atom_moved_eV": 3.64, "element_as": "orthorhombic S₈ (space group Fddd)", "change_of_net_moment_muB": 0.9}, "ground_state": {"method": "r²SCAN", "program": "dft", "energy_above_hull_meV_per_atom": 0, "magnetic_order": "antiferromagnetic"}, "notes_on_the_results": {"notes": ["Of the sites that DFT relaxed, the cheapest is S2.", "Relaxing moves the nearest atoms: 2 Co by 0.14 Å outwards; 3 Ti by 0.27 Å outwards on average.", "A learned potential (PET-OMat) gave DFT its first guesses, and found no other low minimum by pushing the atoms around this vacancy. From the undistorted crystal, DFT reached the same energy. Also relaxed: S1, at the same energy (its largest move is Ti's 0.34 Å)."]}, "run_times": {"this_property": ["The learned potential PET-OMat, relaxations of a supercell with a vacancy (69 atoms, 2 defect positions): 42 s on 16 vCPUs (AMD EPYC).", "r²SCAN relaxation in a fixed cell, 5 runs (18 k-points, spin-polarised): from 2.4 min (70 atoms, 5 steps) to 3.5 min (69 atoms, 7 steps) on 16 vCPUs (AMD EPYC), summing to 14 min.", "r²SCAN single point, 6 runs (spin-polarised): from 10 s (14 atoms, 90 k-points) to 11 min (69 atoms, 150 k-points) on 16 vCPUs (AMD EPYC), summing to 27 min.", "Together these used 11 vCPU-hours.", "Its runs, timed or not, include those on the perfect crystal, but not any shared ones behind its element's energy."]}}